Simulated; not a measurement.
{"film": "amorphous La₂Hf₂O₇", "guest": "Y", "method": "Plane-wave PAW DFT in our DFT code, at Γ, in fixed periodic cells with one added atom of the guest. Many starts were proposed by a learned potential, and r²SCAN found every structure here, with a cutoff of 330 eV, coarse grids and a held total spin. Energies are single points at those structures, with a free spin and the program's search for lower electronic states, in r²SCAN, r²SCAN+rVV10 and PBEsol at 570 eV, and in HSE06 and DD-PBE0 at 510 eV. (The cutoffs are smooth, and the program's warnings quote their upper ends, 10% higher.) Another method may prefer another site, spin or path than r²SCAN's. DD-PBE0 is PBE0 with 1/ε∞ of exact exchange, here 0.24. A full shell with a wide gap was tested for a magnetic state only in r²SCAN. There is no spin–orbit coupling, and no thermal or zero-point term. A cell's highest filled and lowest empty Kohn–Sham levels are given where they lie at the guest, shifted for its images, which can put them outside the gap.", "cells": "The film is modelled by 6 periodic cells, with no surface, which were chosen from 8 for a low energy and a wide gap. First the learned potential PET-MAD-S 1.6 quenched them from the melt at a median rate of about 80 K/ps, with springs to keep hot anions from pairing. r²SCAN, in an earlier build of our DFT code, then aged each by keeping whichever of over 100 local disturbances lowered it, and r²SCAN+rVV10 relaxed it to zero stress. This record uses 2 of them.", "check_against_measurements": "We found no measured energy of solution or charge level to check these against. Ten ions' bonds in silica, two silicate glasses and As₂Se₃ were a mean of 3.7% from those in X-ray absorption, and mostly too long, which missed our mark of 3%. The measured ions have compensating charges nearby, which these lack, and six are in a glass of another composition.", "known_errors": "Cells scatter by a median 0.14 eV, and in 10 trials another seed's first search moved the stablest energy by a mean of 0.15 eV (each about 6% of a typical one), and at worst by 0.65 eV. In cells four times as large, 9 energies at charge +1 moved by a mean of 0.02 eV (about 1%), 16 at +2 by 0.10 eV (2%), and 10 at higher charges by 0.25 eV (5%), and at worst by 0.53 eV. About a tenth of charged sites have a potential that is centred away from the guest, and can be further off. VASP's r²SCAN, at the same structures, differed from 21 energies of solution by a mean of 0.04 eV (1.5%). A search twice as hard found a site over 0.1 eV lower for 16 of 81 charges, and ended that much higher for 3. Real films have rarer and deeper sites, and other defects, than a few small cells do, and their density may differ.", "film_alone": {"atoms_in_a_cell": {"Hf": 20, "La": 20, "O": 70}, "density_g_per_cm3": 7.73, "r²SCAN_permittivity_at_Γ_as_a_median_of_three_cells": {"static": 21.91, "optical": 4.13}, "gap_at_Γ_eV": {"r²SCAN": 4.1, "r²SCAN+rVV10": 4.03, "PBEsol": 3.6, "HSE06": 5.19, "DD-PBE0": 5.84}}, "definitions": "An energy of solution is that of moving one atom from its own crystal (hcp Y, relaxed in each semilocal method on a dense mesh), or from the vacuum, to the lowest site found in a cell. Any electrons go to or from the middle of that method's gap. A real contact sets another Fermi level, and each eV higher adds the charge × 1 eV, so a negative energy needn't mean that the metal dissolves. A charge is the whole cell's, and needn't be the guest's oxidation state. Its images are corrected by Kumagai and Oba's scheme. Charges from 0 to +3 were tried. A learned potential relaxed over 100 starts in a cell, in its voids and its bonds, and at each charge r²SCAN relaxed the lowest few and some others. In cell 1 r²SCAN also started from low sites found there for Re, In and Ir. In cell 2 r²SCAN also started from low sites found there for La, In and Au. The guest replaces no atom, so a slow reaction with the film could end lower. A charge has values only if r²SCAN leaves no loose electron, hole or spin in the film in at least half of the cells, though the film's own bonds may take up or give a pair of electrons. A level under 0 or over the gap lies in a band. Two of the film's atoms count as bonded up to 0.33 Å over their covalent radii's sum, unless both are Si, Ge, B or P and they share two or more N, O or C neighbours. A bond is listed as broken or made only if their distance also changes by over 0.5 Å, and a metal's contacts with metals, Si or Ge aren't listed.", "stablest_charge_at_mid-gap": {"r²SCAN": "+3", "r²SCAN+rVV10": "+3", "PBEsol": "+3", "HSE06": "+3", "DD-PBE0": "+3"}, "its_mean_energy_of_solution_eV": {"from_its_crystal": {"r²SCAN": -4.36, "r²SCAN+rVV10": -4.71, "PBEsol": -4.22}, "from_the_free_atom": {"r²SCAN": -8.47, "r²SCAN+rVV10": -9.04, "PBEsol": -8.83, "HSE06": -8.69, "DD-PBE0": -8.73}}, "references'_moments_μB": {"the_free_atom": 1.0, "an_atom_of_its_crystal": {"r²SCAN": 0.7, "r²SCAN+rVV10": 0.6, "PBEsol": 0.0}}, "methods_agree_on": {"the_sign_from_its_crystal": true, "the_sign_from_the_free_atom": true}, "by_charge": {"+3": {"mean_from_its_crystal_eV": {"r²SCAN": -4.36, "r²SCAN+rVV10": -4.71, "PBEsol": -4.22}, "mean_from_the_free_atom_eV": {"r²SCAN": -8.47, "r²SCAN+rVV10": -9.04, "PBEsol": -8.83, "HSE06": -8.69, "DD-PBE0": -8.73}, "r²SCAN_lowest_sites": {"cell 1": {"from_its_crystal_eV": -4.15, "charge_correction_in_that_eV": 0.72, "film's_bonds_changed": {"broken": {"Hf–O": 1, "La–O": 9}, "made": {"Hf–O": 1, "La–O": 7}}, "neighbours_Å": "O 2.19, O 2.20, O 2.25, O 2.27, O 2.28, O 2.53", "guest's_Bader_charge_e": 2.18, "cell's_moment_μB": 0, "atoms_within_3.6_Å_of_the_guest_xyz": "O 1.45 -1.63 0.21; O 0.66 1.80 -1.08; O 1.22 0.62 1.78; O -1.65 1.32 0.82; O -1.62 0.07 -1.61; O -1.77 -1.71 0.56; Hf -2.98 -0.20 -0.19; Hf 2.87 -0.52 1.30; O 3.14 0.21 -0.62; La 0.87 2.96 1.28; La 0.45 -3.09 -1.29"}, "cell 2": {"from_its_crystal_eV": -4.56, "charge_correction_in_that_eV": 0.49, "film's_bonds_changed": {"broken": {"Hf–O": 4, "La–O": 16}, "made": {"Hf–O": 4, "La–O": 14}}, "neighbours_Å": "O 2.18, O 2.24, O 2.31, O 2.36, O 2.36, O 2.71, O 2.74", "guest's_Bader_charge_e": 2.22, "cell's_moment_μB": 0, "atoms_within_3.6_Å_of_the_guest_xyz": "O 0.59 1.36 1.60; O -1.34 -0.97 1.51; O -2.13 -0.07 -0.88; O 0.87 -2.15 0.44; O 2.20 0.55 -0.66; O 0.73 -1.04 -2.40; O 0.24 1.93 -1.93; Hf 1.35 -2.69 -1.33; Hf 1.83 0.79 -2.64; Hf -3.13 -0.15 1.04; O 2.65 -0.62 2.15; Hf 1.25 0.42 3.21; O -0.73 -3.11 -1.57"}}}}, "charges_with_no_value": {"0": "In r²SCAN an electron lies in the film, away from the guest, in most or all of the cells.", "+1": "In r²SCAN an electron lies in the film, away from the guest, in most or all of the cells.", "+2": "In r²SCAN an electron lies in the film, away from the guest, in most or all of the cells."}, "run_times": ["the guest's starting places, by geometry alone, 2 runs: 5 to 6 s each on 4 vCPUs (AMD EPYC 9755).", "relaxations with a learned potential, and not DFT, 16 runs (111 atoms): 5 to 19 s each on one shared H100.", "relaxations at each charge, in r²SCAN at the searches' cutoff, in our DFT code, 2 runs (111 atoms): 62 to 88 s each on one H100.", "relaxations at each charge, in r²SCAN at the searches' cutoff, in our DFT code, 2 runs (111 atoms): 522 to 696 s each on 4 vCPUs (AMD EPYC 9755).", "single points in r²SCAN, then r²SCAN+rVV10, then PBEsol, with the search for lower states, in our DFT code, 4 runs (110 to 111 atoms): 218 to 515 s each on 8 vCPUs (AMD EPYC 9755, Intel Xeon).", "single points in HSE06, then DD-PBE0, with the search for lower states, in our DFT code, 4 runs (110 to 111 atoms): 18 to 38 s each on one H100.", "relaxations of the film with the guest taken out, in r²SCAN at the searches' cutoff, in our DFT code, 2 runs (110 atoms): 183 to 330 s each on 4 vCPUs (AMD EPYC 9755).", "single points in r²SCAN, with the search for lower states, in our DFT code, 2 runs (110 atoms): 151 to 217 s each on 8 vCPUs (AMD EPYC 9755).", "the free atom in r²SCAN, in our DFT code (1 atoms): 145 s on 8 vCPUs (AMD EPYC).", "the free atom in r²SCAN+rVV10, in our DFT code (1 atoms): 207 s on 8 vCPUs (AMD EPYC).", "the free atom in PBEsol, in our DFT code (1 atoms): 84 s on 8 vCPUs (AMD EPYC).", "the free atom in HSE06, in our DFT code (1 atoms): 171 s on 8 vCPUs (AMD EPYC).", "the free atom in DD-PBE0, in our DFT code (1 atoms): 124 s on 8 vCPUs (AMD EPYC).", "the guest's own crystal, relaxed in r²SCAN, in our DFT code (2 atoms): 64 s on 8 vCPUs (AMD EPYC).", "the guest's own crystal, relaxed in r²SCAN+rVV10, in our DFT code (2 atoms): 63 s on 8 vCPUs (AMD EPYC).", "the guest's own crystal, relaxed in PBEsol, in our DFT code (2 atoms): 26 s on 8 vCPUs (AMD EPYC)."]}